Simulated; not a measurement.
{"formula": "MgIn2Sn2", "space_group": "P4/mbm", "property": "plasma frequency and Fermi velocity", "method": {"name": "r²SCAN", "program": "The DFT code and BoltzTraP2 26.3.1", "known_error": "In our tests on 28 metals, its plasma frequencies missed the measured ones by 13% in the median and were mostly too high, most of all in the magnets Fe and FeSn, at 1.7 and 2.6 times the measured."}, "notes": ["BoltzTraP2 interpolated the bands from 3471 irreducible k-points. The sums over the Fermi surface are at 300 K, without spin–orbit coupling. The plasma frequency is Drude's, unscreened. All electrons are taken to have one mean free path λ, which isn't calculated. Correlations that make electrons heavier are left out.", "The remaining notes are on the crystal's structure and ground state.", "r²SCAN puts grey tin, the reference for Sn, about 0.1 eV per atom too far below white tin, the metal (against the real difference in Mehl et al., arXiv:2010.07168). So a metal's formation energy can be about 0.1 eV too high for each Sn atom, as our fit to measured intermetallics also finds, with a wide scatter. That changes its energy above the hull only where elemental Sn is a competing phase."], "values": {"plasma_frequency_eV": 6.08, "rms_fermi_velocity_1e5_m_per_s": 9.59, "resistivity_times_mean_free_path_1e-16_ohm_m2": 13.7, "lowest_plasma_frequency_eV": 5.73, "highest_plasma_frequency_eV": 6.71, "resistivity_times_mean_free_path_along_best_axis_1e-16_ohm_m2": 11.7, "resistivity_times_mean_free_path_along_worst_axis_1e-16_ohm_m2": 14.9}, "structure": {"cell": {"a": 7.73, "c": 4.529}, "sites": [["Mg", "2a", 0, 0, 0], ["In", "4h", 0.1707, 0.6707, 0.5], ["Sn", "4g", 0.3636, 0.8636, 0]], "relaxed_in": "r²SCAN", "starting_structure": "a calculated one from the Alexandria database"}, "ground_state": {"method": "r²SCAN", "program": "dft", "energy_above_hull_meV_per_atom": 152, "magnetic_order": "none"}, "notes_on_the_results": {"notes": ["The plasma frequency is 5.73 eV in the ab plane and 6.71 along c, with a root mean square of 6.08. On their own k-mesh, these sums have 0.42 states per eV and atom at the Fermi level.", "The resistivity times λ is 14.9 × 10⁻¹⁶ Ω m² in the ab plane and 11.7 along c, with a harmonic mean of 13.7.", "The remaining notes are on the crystal's structure and ground state.", "Another structure of this formula, one from Alexandria in space group C2/m, lies 54 meV per atom below the crystal."]}, "run_times": {"this_property": ["r²SCAN single point with band energies (10 atoms, 160 k-points, bands at 40 k-points): 20 s on 4 vCPUs (Intel Xeon).", "r²SCAN single point with band energies, 11 runs (10 atoms, 160 k-points): from 9 s (bands at 320 k-points) to 61 s (bands at 1,736 k-points) on 16 vCPUs, summing to 4.7 min.", "BoltzTraP2, band interpolation and Boltzmann transport, 5 runs (10 atoms): from 7 s (7 bands, 40 irreducible k-points) to 19 s (8 bands, 1,305 irreducible k-points) on 4 vCPUs (AMD EPYC), summing to 56 s.", "BoltzTraP2, band interpolation and Boltzmann transport (10 atoms, 8 bands, 3,471 irreducible k-points): 65 s on 32 vCPUs (Intel Xeon).", "Together these used 1.9 vCPU-hours."]}}